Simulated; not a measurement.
{"material": "amorphous Zr₇₁Mo₁₉Si₁₀", "family": "amorphous metals", "design": {"base": "Zr", "second": "Mo", "second_percent": 19, "third": "Si", "third_percent": 10, "fourth": null, "fourth_percent": 0}, "nominal_atomic_percent": {"Mo": 19.0, "Si": 10.0, "Zr": 71.0}, "method": "One cell of this glass, which learned potentials quenched from the melt and DFT then relaxed. One cell's values scatter about the glass's. So fast a quench leaves more disorder than a real glass has, and the composition may really crystallise or unmix. VASP then calculated the cells in r²SCAN at one k-point, without spin. A cell counts as relaxed if no force is over 0.15 eV/Å. For the moduli, our DFT code relaxed the atoms of this cell further, to a tolerance of 0.01 eV/Å, in r²SCAN at one k-point, at VASP's volume and with spin treated as in VASP. No atom moved by more than 0.07 Å. Our DFT code then relaxed the atoms again under each of six strains, at ±1%. A cell gives no moduli if an atom then moves by over 0.15 Å. One k-point is coarse for a metal, so a finer mesh could move the moduli either way. The moduli are Voigt's averages, an upper bound. Neighbours are counted within the mean of their solid-angle shells, and their means are over the atoms. The mean bond length averages each kind of bond's median. The formation energy is from the elements' crystals and molecules, whose runs had their own cutoff and k-meshes, with no correction.", "check_against_measurements": {"summary": "Against measurements on amorphous metals, this method's mean error, and its root-mean-square error in a change, were: density 3% high and 9% (31 cases); Young's modulus 9% low and 17% (58 cases, and 2 with no value). Over amorphous materials of all sorts, they were 1% high and 2% for 50 bond lengths, and 1% high and 13% for 53 coordination numbers. No formation energy or thermal conductivity was compared. Magnetisations were compared almost only for alloys rich in Fe, Co and Ni. The spins start parallel, so a dilute alloy can keep a moment here and really be no ferromagnet, as Co₄₅Y₅₅ did, with 0.12 T. Moduli for which DFT relaxed the atoms under strain, as here, weren't compared with measurements. In those that were, a learned potential proposed how the atoms shift, which relaxes them less fully, and so gives stiffer values. So this record's method is probably further below measured moduli, on average, than that comparison shows.", "properties": {"density": {"bar": "missed, with an error in a change of 9%, against a bar of 5.5% and 80% for predicting no change", "least_change_taken_as_resolved": "10%"}, "Young's modulus": {"bar": "unchecked", "least_change_taken_as_resolved": "22%"}}}, "atoms_in_the_cell": {"Mo": 19, "Si": 10, "Zr": 71}, "density_g_per_cm3": 6.831, "youngs_modulus_gpa": 83.549, "mean_coordination": 12.3, "mean_bond_length_angstrom": 3.103, "formation_energy_ev_per_atom": -0.066, "bulk_modulus_gpa": 111.963, "shear_modulus_gpa": 30.367, "failures": [], "structure_from_the_learned_potential": {"cubic_cell_side_angstrom": 12.791, "positions_angstrom": {"Mo": [[0.978, 3.126, 0.518], [3.928, 7.56, 3.603], [5.496, 4.663, 3.765], [5.547, 4.851, 9.665], [9.421, 8.574, 7.49], [12.692, 10.359, 3.935], [8.379, 8.339, 2.931], [1.164, 9.688, 12.012], [5.724, 2.058, 3.563], [2.01, 9.084, 8.744], [7.102, 3.216, 8.305], [9.819, 4.125, 6.876], [4.729, 12.648, 10.915], [6.088, 11.015, 12.418], [10.227, 5.964, 11.142], [7.359, 11.459, 7.239], [6.411, 8.261, 10.682], [5.531, 12.383, 3.083], [1.833, 7.439, 10.687]], "Si": [[2.07, 0.383, 7.572], [1.819, 5.573, 12.499], [5.009, 3.475, 1.408], [7.87, 5.814, 3.456], [9.885, 0.562, 10.076], [10.493, 12.541, 0.81], [3.565, 3.132, 4.457], [6.566, 10.741, 9.856], [5.152, 8.716, 0.162], [0.522, 9.188, 1.765]], "Zr": [[12.029, 3.404, 7.923], [0.902, 3.247, 3.969], [7.807, 3.611, 5.255], [12.64, 4.7, 10.877], [7.834, 5.972, 8.233], [8.754, 1.555, 2.678], [12.184, 9.178, 9.395], [11.835, 1.93, 2.055], [3.327, 3.192, 12.102], [7.086, 0.586, 9.658], [1.284, 6.7, 7.712], [10.982, 6.292, 8.396], [2.597, 10.526, 3.564], [1.978, 2.972, 6.781], [1.414, 10.732, 6.613], [5.722, 9.462, 2.692], [2.895, 1.454, 2.234], [10.303, 4.361, 3.446], [5.043, 4.122, 6.806], [4.437, 11.523, 8.147], [3.508, 8.62, 6.179], [6.244, 3.053, 11.434], [10.414, 3.94, 0.236], [0.539, 0.251, 4.903], [10.73, 9.821, 0.973], [3.036, 5.617, 5.354], [4.417, 6.298, 11.724], [6.012, 1.135, 6.642], [9.447, 11.026, 8.804], [0.397, 11.951, 1.51], [3.665, 11.159, 0.797], [2.719, 7.919, 0.947], [7.68, 5.701, 11.548], [1.789, 11.59, 9.811], [7.65, 3.836, 1.621], [1.297, 1.999, 9.772], [8.572, 9.725, 5.065], [3.499, 0.464, 5.186], [12.272, 7.578, 12.312], [2.092, 0.513, 12.22], [4.16, 1.898, 9.049], [12.07, 0.276, 8.345], [9.524, 6.497, 1.29], [9.475, 3.38, 9.908], [11.775, 11.449, 11.292], [9.388, 6.653, 5.578], [12.736, 5.469, 1.853], [9.117, 1.322, 7.47], [6.694, 8.916, 7.828], [11.2, 8.019, 3.35], [6.186, 7.092, 5.16], [12.309, 5.487, 5.492], [2.689, 4.669, 9.481], [8.041, 11.407, 1.894], [10.969, 1.999, 5.224], [11.83, 1.597, 11.703], [11.97, 8.532, 6.371], [2.928, 4.953, 2.208], [8.715, 11.245, 11.695], [10.863, 11.487, 6.257], [3.99, 9.585, 10.734], [5.918, 6.509, 1.711], [9.206, 8.32, 10.311], [7.958, 0.007, 4.781], [4.39, 7.045, 8.593], [1.299, 7.704, 4.06], [5.755, 0.946, 0.71], [7.827, 8.643, 0.338], [5.512, 10.812, 5.382], [8.709, 1.459, 12.423], [10.601, 11.792, 3.428]]}}, "structure_relaxed_by_dft": {"cubic_cell_side_angstrom": 12.777, "positions_angstrom": {"Mo": [[0.942, 3.167, 0.563], [3.924, 7.614, 3.56], [5.438, 4.733, 3.753], [5.55, 4.957, 9.625], [9.487, 8.553, 7.443], [0.116, 10.285, 3.743], [8.346, 8.321, 2.898], [1.148, 9.607, 11.897], [5.659, 2.161, 3.577], [1.948, 9.15, 8.653], [7.085, 3.172, 8.345], [9.836, 4.154, 6.906], [4.687, 12.736, 11.038], [6.152, 11.036, 12.286], [10.227, 5.914, 11.275], [7.371, 11.382, 7.264], [6.345, 8.086, 10.65], [5.498, 12.465, 3.265], [1.821, 7.483, 10.571]], "Si": [[2.058, 0.433, 7.636], [1.8, 5.668, 12.518], [5.068, 3.733, 1.243], [7.851, 5.78, 3.443], [9.858, 0.569, 10.044], [10.477, 12.434, 0.817], [3.456, 3.213, 4.44], [6.745, 10.545, 9.771], [5.122, 8.728, 0.165], [0.22, 8.701, 1.693]], "Zr": [[11.994, 3.353, 7.86], [0.765, 3.434, 4.032], [7.811, 3.542, 5.144], [12.704, 4.641, 10.838], [7.858, 5.855, 8.33], [8.799, 1.517, 2.601], [12.1, 9.341, 9.297], [12.096, 1.617, 2.144], [3.185, 3.184, 12.083], [7.058, 0.536, 9.667], [1.288, 6.623, 7.762], [10.996, 6.309, 8.554], [2.781, 10.763, 3.659], [1.988, 3.035, 6.89], [1.436, 10.849, 6.559], [5.726, 9.478, 2.692], [2.746, 1.411, 2.372], [10.371, 4.436, 3.427], [5.04, 4.037, 6.713], [4.444, 11.454, 8.138], [3.438, 8.671, 6.173], [6.049, 2.986, 11.393], [10.581, 3.812, 0.371], [0.63, 0.347, 4.889], [10.635, 9.68, 0.865], [3.016, 5.664, 5.407], [4.404, 6.21, 11.753], [6.148, 1.107, 6.681], [9.506, 11.013, 8.694], [0.479, 11.502, 1.345], [3.715, 11.128, 0.715], [2.667, 8.008, 0.984], [7.681, 5.566, 11.535], [1.838, 11.554, 9.841], [7.685, 3.784, 1.587], [1.263, 1.975, 9.859], [8.484, 9.732, 5.052], [3.611, 0.625, 5.36], [12.234, 7.51, 12.051], [2.04, 0.467, 12.302], [4.16, 1.839, 8.999], [12.05, 0.237, 8.324], [9.505, 6.484, 1.264], [9.483, 3.361, 9.947], [11.827, 11.594, 11.278], [9.243, 6.607, 5.67], [12.7, 5.76, 1.845], [9.143, 1.36, 7.424], [6.729, 8.706, 7.753], [11.018, 8.15, 3.638], [6.084, 7.114, 5.093], [12.155, 5.648, 5.579], [2.822, 4.589, 9.473], [7.977, 11.382, 1.823], [10.871, 1.974, 5.097], [11.745, 1.695, 11.714], [12.108, 8.604, 6.39], [2.907, 4.98, 2.239], [8.79, 11.159, 11.611], [10.873, 11.518, 6.136], [4.041, 9.595, 10.68], [5.943, 6.528, 1.66], [9.11, 8.273, 10.239], [8.013, 0.051, 4.737], [4.278, 7.108, 8.602], [1.301, 7.716, 4.094], [5.677, 1.015, 0.884], [7.787, 8.615, 0.254], [5.53, 10.815, 5.413], [8.575, 1.341, 12.396], [10.642, 11.665, 3.382]]}}, "run_times": ["tight r²SCAN relaxation in our DFT code, 6 runs (100 atoms): 43 to 166 s each on 16 vCPUs (AMD EPYC, Intel Xeon).", "r²SCAN relaxations in our DFT code at a strain of each sign, 27 runs (100 atoms): 74 to 216 s each on 16 vCPUs (AMD EPYC, Intel Xeon)."]}